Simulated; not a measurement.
{"formula": "N2H9InP2O8", "space_group": "Fdd2", "property": "lattice thermal conductivity", "of": {"temperature_K": 300}, "method": {"name": "harmonic phonons by finite displacements in r²SCAN", "program": "Our DFT code for the forces and phonopy 4.13 for the interpolation, with our own scripts for the force constants and sums", "known_error": "In our tests of r²SCAN, 11 of 136 crystals with a measured structure had an imaginary mode, and in 7 crystals whose lowest mode was at 20i to 73i cm⁻¹, VASP's lay within 9 cm⁻¹ of it."}, "notes": ["The remaining notes are on the crystal's structure and ground state.", "The gap in r²SCAN is typically 20 to 30% too narrow, by our tests."], "caution": "Some of these results are doubtful; see the notes after them.", "values": {"conductivity_W_per_m_K": null}, "structure": {"cell": {"a": 9.055, "b": 17.661, "c": 9.842}, "sites": [["N", "16b", 0.0759, 0.101, 0], ["H", "8a", 0, 0, 0.7196], ["H", "16b", 0.0232, 0.3742, 0.5242], ["H", "16b", 0.0739, 0.0763, 0.905], ["H", "16b", 0.1606, 0.1395, -0.0059], ["H", "16b", 0.1474, 0.3107, 0.3232], ["In", "8a", 0, 0, 0.3567], ["P", "16b", 0.0339, 0.2988, 0.8758], ["O", "16b", 0.019, 0.1218, 0.3393], ["O", "16b", 0.0775, 0.2521, 0.751], ["O", "16b", 0.0807, 0.0537, 0.7248], ["O", "16b", 0.0905, 0.247, 0.4444]], "relaxed_in": "r²SCAN", "starting_structure": "a measured one from the Crystallography Open Database"}, "ground_state": {"method": "r²SCAN", "program": "our DFT code", "energy_above_hull_meV_per_atom": 0, "magnetic_order": "none"}, "notes_on_the_results": {"notes": ["No conductivity was calculated, since the Boltzmann equation needs every phonon to be real.", "There are imaginary modes at 5 of the 5 wavevectors that were calculated. The lowest calculated mode is 486i cm⁻¹ at Γ. It has 60% of its kinetic energy on H, 23% on P and 10% on O. H moves furthest. So the crystal would distort at 0 K, unless zero-point motion prevents it. Heat can make such a structure stable, which harmonic phonons can't show."]}, "run_times": {"this_property": ["Our DFT code, r²SCAN single point, 301 runs: from 10 s (44 atoms, 4×4×4 k-mesh) to 81 s (88 atoms, 32 k-points) on 16 vCPUs, summing to 3.0 h.", "Our DFT code, r²SCAN DFPT permittivity and Born charges with their ground state (44 atoms, 32 k-points, further k-points of its own for the field's response): 26 s on 16 vCPUs (Intel Xeon).", "phonopy, phonon spectrum and thermal properties from given force constants (44 atoms): 22 s on 4 vCPUs (AMD EPYC).", "phonopy, phonon density of states from given force constants (44 atoms): 9 s on 4 vCPUs (AMD EPYC).", "Together these used 48 vCPU-hours."]}}